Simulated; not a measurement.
{"series": "SiCH3* → CH3* + Si*, on the clean faces of conductors", "what_changes": "the face", "about": "These values are gathered from the members' own records, and the series may have further members that aren't given here. A pair of members is compared in the methods that have both. The methods disagree on it if two put it in opposite orders, each by more than any stated margin, and it's otherwise too close to tell if one is within that margin. Signs are counted likewise. A percentage is null where the mean size is within the margin. Agreement between methods doesn't show that they're right.", "quantities": [{"quantity": "the reaction's energy, in eV", "methods_and_checks": ["Plane-wave PAW DFT. rev-vdW-DF2 made the structures and vibrations, from starts that learned potentials proposed, and r²SCAN+rVV10, optB88-vdW and RPBE are single points on those structures. optB88-vdW is close kin to rev-vdW-DF2, so their agreement shows little, and RPBE has no dispersion, so it binds large fragments too weakly. A star marks what is adsorbed. Each fragment is alone in its cell on a clean face, where a film that grows is crowded and rough. Energies are electronic, with no zero-point energy unless they say so. Against 9 binding energies of H, O and small molecules on Ru, Rh and Ir, derived from measurements, the mean absolute error was 0.33 eV (29% of the mean size) in rev-vdW-DF2, 0.49 (43%) in r²SCAN+rVV10, 0.33 (29%) in optB88-vdW and 0.29 (25%) in RPBE. In rev-vdW-DF2, all of them were too strong. RPBE's error is mostly that of NH₃ and two alkanes, which it binds too weakly or not at all. In rev-vdW-DF2, 7 differences between them of over 0.2 eV (0.61 on average) were 25% off, and 100% had the right sign. So rev-vdW-DF2 missed our pass mark (0.2 eV and 25%, with differences under 50% off and 85% right in sign). Trends between faces are barely tested. No measured case had a halogen, a precursor or a large ligand, or was on Mo or a compound."], "members": [{"member": "C49-TiSi₂(021)", "rev-vdW-DF2": 0.03, "r²SCAN+rVV10": -0.02, "optB88-vdW": -0.01, "RPBE": 0.24}, {"member": "C54-TiSi₂(111)", "note": "Si* moves an atom of the slab by 0.77 Å, so it doesn't simply lie on the face as that was cut.", "rev-vdW-DF2": 0.33, "r²SCAN+rVV10": 0.27, "optB88-vdW": 0.3, "RPBE": 0.35}, {"member": "C54-TiSi₂(131)", "rev-vdW-DF2": 0.09, "r²SCAN+rVV10": 0.14, "optB88-vdW": 0.08, "RPBE": 0.26}, {"member": "Co(0001)", "rev-vdW-DF2": 0.53, "r²SCAN+rVV10": 0.61, "optB88-vdW": 0.61, "RPBE": 1.0}, {"member": "CoSi(100)", "rev-vdW-DF2": 0.19, "r²SCAN+rVV10": 0.23, "optB88-vdW": 0.2, "RPBE": 0.33}, {"member": "CoSi₂(110)", "rev-vdW-DF2": 0.65, "r²SCAN+rVV10": 0.77, "optB88-vdW": 0.5, "RPBE": 0.78}, {"member": "CoSi₂(111)", "rev-vdW-DF2": 0.38, "r²SCAN+rVV10": 0.53, "optB88-vdW": 0.33, "RPBE": 0.55}, {"member": "CsCl-type RuSi(110)", "rev-vdW-DF2": 0.99, "r²SCAN+rVV10": 1.19, "optB88-vdW": 0.97, "RPBE": 1.21}, {"member": "Cu(111)", "rev-vdW-DF2": 1.12, "r²SCAN+rVV10": 1.07, "optB88-vdW": 1.15, "RPBE": 1.45}, {"member": "HfSi(210)", "rev-vdW-DF2": 0.18, "r²SCAN+rVV10": 0.19, "optB88-vdW": 0.23, "RPBE": 0.41}, {"member": "Ir(111)", "rev-vdW-DF2": 0.75, "r²SCAN+rVV10": 0.84, "optB88-vdW": 0.74, "RPBE": 1.02}, {"member": "IrSi(011)", "rev-vdW-DF2": -0.09, "r²SCAN+rVV10": -0.09, "optB88-vdW": -0.09, "RPBE": -0.01}, {"member": "MnP-type RhSi(011)", "rev-vdW-DF2": -0.21, "r²SCAN+rVV10": -0.19, "optB88-vdW": -0.26, "RPBE": -0.15}, {"member": "Mo(110)", "rev-vdW-DF2": -0.04, "r²SCAN+rVV10": -0.04, "optB88-vdW": 0.03, "RPBE": 0.34}, {"member": "Mo₃Si(110)", "rev-vdW-DF2": 0.12, "r²SCAN+rVV10": 0.2, "optB88-vdW": 0.17, "RPBE": 0.26}, {"member": "Mo₅Si₃(110)", "rev-vdW-DF2": 0.54, "r²SCAN+rVV10": 0.59, "optB88-vdW": 0.63, "RPBE": 0.7}, {"member": "NbSi₂(10-12)", "rev-vdW-DF2": 0.23, "r²SCAN+rVV10": 0.21, "optB88-vdW": 0.18, "RPBE": 0.33}, {"member": "Ni(111)", "rev-vdW-DF2": 0.62, "r²SCAN+rVV10": 0.6, "optB88-vdW": 0.67, "RPBE": 1.01}, {"member": "NiSi(010)", "rev-vdW-DF2": 0.02, "r²SCAN+rVV10": -0.09, "optB88-vdW": 0.06, "RPBE": 0.19}, {"member": "NiSi(111)", "rev-vdW-DF2": -0.27, "r²SCAN+rVV10": -0.33, "optB88-vdW": -0.27, "RPBE": -0.22}, {"member": "NiSi₂(111)", "rev-vdW-DF2": -0.48, "r²SCAN+rVV10": -0.48, "optB88-vdW": -0.52, "RPBE": -0.39}, {"member": "Pt(111)", "rev-vdW-DF2": 0.67, "r²SCAN+rVV10": 0.75, "optB88-vdW": 0.65, "RPBE": 0.91}, {"member": "PtSi(011)", "rev-vdW-DF2": -0.32, "r²SCAN+rVV10": -0.52, "optB88-vdW": -0.29, "RPBE": -0.4}, {"member": "Ru(0001)", "rev-vdW-DF2": 0.3, "r²SCAN+rVV10": 0.28, "optB88-vdW": 0.4, "RPBE": 0.73}, {"member": "ScSi(010)", "rev-vdW-DF2": -0.33, "r²SCAN+rVV10": -0.42, "optB88-vdW": -0.38, "RPBE": -0.45}, {"member": "TaSi₂(10-12)", "rev-vdW-DF2": 0.25, "r²SCAN+rVV10": 0.22, "optB88-vdW": 0.2, "RPBE": 0.36}, {"member": "TiSi(210)", "rev-vdW-DF2": 0.26, "r²SCAN+rVV10": 0.27, "optB88-vdW": 0.32, "RPBE": 0.36}, {"member": "Ti₅Si₃(0001)", "note": "SiCH3* has no spin in r²SCAN+rVV10, which would make the slab a stronger magnet. Its energy includes rev-vdW-DF2's change with spin less the clean slab's, of -0.01 eV. SiCH3* had the program's warning on its electronic state: unconfirmed state. CH3* has no spin in r²SCAN+rVV10, which would make the slab a stronger magnet. Its energy includes rev-vdW-DF2's change with spin less the clean slab's, of -0.03 eV. CH3* had the program's warning on its electronic state: unconfirmed state. Si* has no spin in r²SCAN+rVV10, which would make the slab a stronger magnet. Its energy includes rev-vdW-DF2's change with spin less the clean slab's, of -0.01 eV. Si* had the program's warning on its electronic state: unconfirmed state.", "rev-vdW-DF2": -0.57, "r²SCAN+rVV10": -0.6, "optB88-vdW": -0.54, "RPBE": -0.33}, {"member": "W(110)", "rev-vdW-DF2": 0.0, "r²SCAN+rVV10": -0.08, "optB88-vdW": 0.1, "RPBE": 0.36}, {"member": "ZrSi₂(021)", "rev-vdW-DF2": -0.2, "r²SCAN+rVV10": -0.25, "optB88-vdW": -0.23, "RPBE": 0.02}, {"member": "hexagonal MoSi₂(10-11)", "rev-vdW-DF2": 0.12, "r²SCAN+rVV10": 0.03, "optB88-vdW": 0.12, "RPBE": 0.14}, {"member": "tetragonal MoSi₂(110)", "rev-vdW-DF2": 0.42, "r²SCAN+rVV10": 0.52, "optB88-vdW": 0.42, "RPBE": 0.72}, {"member": "tetragonal MoSi₂(112)", "note": "SiCH3* moves distant atoms of the slab by up to 0.42 Å, so its energy may include a change of the face itself.", "rev-vdW-DF2": -0.4, "r²SCAN+rVV10": -0.34, "optB88-vdW": -0.42, "RPBE": -0.43}, {"member": "tetragonal WSi₂(112)", "rev-vdW-DF2": -0.43, "r²SCAN+rVV10": -0.38, "optB88-vdW": -0.36, "RPBE": -0.43}, {"member": "δ-Ni₂Si(100)", "note": "Si* moves an atom of the slab by 0.76 Å, so it doesn't simply lie on the face as that was cut.", "rev-vdW-DF2": 0.39, "r²SCAN+rVV10": 0.52, "optB88-vdW": 0.4, "RPBE": 0.49}, {"member": "η₂-CuAl(001)", "rev-vdW-DF2": -0.18, "r²SCAN+rVV10": -0.13, "optB88-vdW": -0.23, "RPBE": -0.07}, {"member": "θ-CuAl₂(001)", "rev-vdW-DF2": -0.17, "r²SCAN+rVV10": -0.13, "optB88-vdW": -0.13, "RPBE": -0.1}, {"member": "θ-CuAl₂(101)", "rev-vdW-DF2": 0.06, "r²SCAN+rVV10": -0.06, "optB88-vdW": 0.04, "RPBE": 0.2}], "agreement": {"margin": 0.05, "all methods but RPBE": {"on_each_member's_sign": {"agree": 32, "disagree": 3, "too_close_to_tell": 3}, "on_each_pair's_order": {"agree": 612, "disagree": 12, "too_close_to_tell": 79}}, "all methods": {"on_each_member's_sign": {"agree": 30, "disagree": 3, "too_close_to_tell": 5}, "on_each_pair's_order": {"agree": 579, "disagree": 37, "too_close_to_tell": 87}}, "r²SCAN+rVV10 against rev-vdW-DF2": {"on_each_member's_sign": {"agree": 32, "disagree": 1, "too_close_to_tell": 5}, "on_each_pair's_order": {"agree": 629, "disagree": 4, "too_close_to_tell": 70}, "mean_difference": 0.00868, "mean_absolute_difference_as_percent_of_the_mean_size": 19.3, "mean_absolute_difference_in_changes_between_members_as_percent_of_their_mean_size": 20.1}, "optB88-vdW against rev-vdW-DF2": {"on_each_member's_sign": {"agree": 33, "disagree": 0, "too_close_to_tell": 5}, "on_each_pair's_order": {"agree": 634, "disagree": 4, "too_close_to_tell": 65}, "mean_difference": 0.00579, "mean_absolute_difference_as_percent_of_the_mean_size": 12.4, "mean_absolute_difference_in_changes_between_members_as_percent_of_their_mean_size": 12.8}, "RPBE against rev-vdW-DF2": {"on_each_member's_sign": {"agree": 32, "disagree": 0, "too_close_to_tell": 6}, "on_each_pair's_order": {"agree": 606, "disagree": 23, "too_close_to_tell": 74}, "mean_difference": 0.163, "mean_absolute_difference_as_percent_of_the_mean_size": 51.4, "mean_absolute_difference_in_changes_between_members_as_percent_of_their_mean_size": 33.3}}}, {"quantity": "the barrier, as the rise from the reactants to the highest of them, the top and the products, in eV", "methods_and_checks": ["Plane-wave PAW DFT. rev-vdW-DF2 made the structures and vibrations, from starts that learned potentials proposed, and r²SCAN+rVV10, optB88-vdW and RPBE are single points on those structures. optB88-vdW is close kin to rev-vdW-DF2, so their agreement shows little, and RPBE has no dispersion, so it binds large fragments too weakly. A star marks what is adsorbed. Each fragment is alone in its cell on a clean face, where a film that grows is crowded and rough. Energies are electronic, with no zero-point energy unless they say so. Against 15 barriers of small molecules on Ru, Rh, Ir and NiAl, derived from measurements (three are those of functionals that match molecular beams, one of them RPBE), the mean absolute error was 0.41 eV (46% of the mean size) in rev-vdW-DF2, 0.50 (55%) in r²SCAN+rVV10, 0.35 (39%) in optB88-vdW and 0.16 (18%) in RPBE. On average rev-vdW-DF2 put the 7 from the gas 0.56 eV (77%) too low, the 5 splittings on the surface 0.29 eV (31%) too low and the 3 recombinations 0.28 eV (22%) too high. In rev-vdW-DF2, 29 differences between them of over 0.2 eV (0.87 on average) were 58% off, and 86% had the right sign. So rev-vdW-DF2 missed our pass mark (0.2 eV and 25%, with differences under 50% off and 85% right in sign). RPBE met it. Trends between faces are barely tested. No measured case had a halogen, a precursor or a large ligand, or was on Mo or a silicide."], "members": [{"member": "C49-TiSi₂(021)", "rev-vdW-DF2": 1.55, "r²SCAN+rVV10": 1.71, "optB88-vdW": 1.57, "RPBE": 1.6}, {"member": "C54-TiSi₂(111)", "note": "Si* moves an atom of the slab by 0.77 Å, so it doesn't simply lie on the face as that was cut. The top moves an atom of the slab by 0.89 Å, so it doesn't simply lie on the face as that was cut.", "r²SCAN+rVV10": 1.39, "optB88-vdW": 1.32, "RPBE": 1.27}, {"member": "C54-TiSi₂(131)", "rev-vdW-DF2": 0.59, "r²SCAN+rVV10": 0.7, "optB88-vdW": 0.54, "RPBE": 0.71}, {"member": "Co(0001)", "rev-vdW-DF2": 1.33, "r²SCAN+rVV10": 1.39, "optB88-vdW": 1.37, "RPBE": 1.65}, {"member": "CoSi(100)", "rev-vdW-DF2": 0.9, "r²SCAN+rVV10": 1.08, "optB88-vdW": 0.88, "RPBE": 1.01}, {"member": "CoSi₂(110)", "rev-vdW-DF2": 1.53, "r²SCAN+rVV10": 1.89, "optB88-vdW": 1.44, "RPBE": 1.7}, {"member": "CoSi₂(111)", "rev-vdW-DF2": 1.54, "r²SCAN+rVV10": 1.85, "optB88-vdW": 1.44, "RPBE": 1.77}, {"member": "CsCl-type RuSi(110)", "rev-vdW-DF2": 1.44, "r²SCAN+rVV10": 1.65, "optB88-vdW": 1.41, "RPBE": 1.68}, {"member": "Cu(111)", "rev-vdW-DF2": 1.53, "r²SCAN+rVV10": 1.64, "optB88-vdW": 1.52, "RPBE": 1.78}, {"member": "HfSi(210)", "rev-vdW-DF2": 0.69, "r²SCAN+rVV10": 0.78, "optB88-vdW": 0.68, "RPBE": 0.76}, {"member": "Ir(111)", "rev-vdW-DF2": 1.47, "r²SCAN+rVV10": 1.58, "optB88-vdW": 1.5, "RPBE": 1.72}, {"member": "IrSi(011)", "rev-vdW-DF2": 1.19, "r²SCAN+rVV10": 1.31, "optB88-vdW": 1.18, "RPBE": 1.38}, {"member": "MnP-type RhSi(011)", "rev-vdW-DF2": 1.02, "r²SCAN+rVV10": 1.08, "optB88-vdW": 1.06, "RPBE": 1.13}, {"member": "Mo(110)", "rev-vdW-DF2": 1.19, "r²SCAN+rVV10": 1.3, "optB88-vdW": 1.23, "RPBE": 1.48}, {"member": "Mo₃Si(110)", "rev-vdW-DF2": 1.04, "r²SCAN+rVV10": 1.16, "optB88-vdW": 1.1, "RPBE": 1.19}, {"member": "Mo₅Si₃(110)", "rev-vdW-DF2": 1.45, "r²SCAN+rVV10": 1.62, "optB88-vdW": 1.51, "RPBE": 1.6}, {"member": "NbSi₂(10-12)", "note": "The top moves distant atoms of the slab by up to 0.74 Å, so its energy may include a change of the face itself.", "rev-vdW-DF2": 1.68, "r²SCAN+rVV10": 1.79, "optB88-vdW": 1.69, "RPBE": 1.82}, {"member": "Ni(111)", "rev-vdW-DF2": 1.38, "r²SCAN+rVV10": 1.46, "optB88-vdW": 1.39, "RPBE": 1.63}, {"member": "NiSi(010)", "rev-vdW-DF2": 0.86, "r²SCAN+rVV10": 0.82, "optB88-vdW": 0.92, "RPBE": 1.11}, {"member": "NiSi(111)", "rev-vdW-DF2": 1.18, "r²SCAN+rVV10": 1.14, "optB88-vdW": 1.29, "RPBE": 1.28}, {"member": "NiSi₂(111)", "rev-vdW-DF2": 0.99, "r²SCAN+rVV10": 1.12, "optB88-vdW": 1.01, "RPBE": 1.1}, {"member": "Pt(111)", "rev-vdW-DF2": 1.57, "r²SCAN+rVV10": 1.65, "optB88-vdW": 1.61, "RPBE": 1.82}, {"member": "PtSi(011)", "rev-vdW-DF2": 1.45, "r²SCAN+rVV10": 1.53, "optB88-vdW": 1.46, "RPBE": 1.46}, {"member": "Ru(0001)", "rev-vdW-DF2": 1.11, "r²SCAN+rVV10": 1.14, "optB88-vdW": 1.15, "RPBE": 1.4}, {"member": "ScSi(010)", "rev-vdW-DF2": 0.58, "r²SCAN+rVV10": 0.6, "optB88-vdW": 0.53, "RPBE": 0.48}, {"member": "TaSi₂(10-12)", "rev-vdW-DF2": 1.6, "r²SCAN+rVV10": 1.75, "optB88-vdW": 1.59, "RPBE": 1.63}, {"member": "TiSi(210)", "rev-vdW-DF2": 0.96, "r²SCAN+rVV10": 1.02, "optB88-vdW": 0.95, "RPBE": 0.92}, {"member": "Ti₅Si₃(0001)", "note": "SiCH3* has no spin in r²SCAN+rVV10, which would make the slab a stronger magnet. Its energy includes rev-vdW-DF2's change with spin less the clean slab's, of -0.01 eV. SiCH3* had the program's warning on its electronic state: unconfirmed state. CH3* has no spin in r²SCAN+rVV10, which would make the slab a stronger magnet. Its energy includes rev-vdW-DF2's change with spin less the clean slab's, of -0.03 eV. CH3* had the program's warning on its electronic state: unconfirmed state. Si* has no spin in r²SCAN+rVV10, which would make the slab a stronger magnet. Its energy includes rev-vdW-DF2's change with spin less the clean slab's, of -0.01 eV. Si* had the program's warning on its electronic state: unconfirmed state. The top has no spin in r²SCAN+rVV10, which would make the slab a stronger magnet. Its energy includes rev-vdW-DF2's change with spin less the clean slab's, of -0.01 eV. The top had the program's warning on its electronic state: unconfirmed state. ", "rev-vdW-DF2": 1.09, "r²SCAN+rVV10": 1.15, "optB88-vdW": 1.03, "RPBE": 1.07}, {"member": "W(110)", "rev-vdW-DF2": 1.18, "r²SCAN+rVV10": 1.29, "optB88-vdW": 1.21, "RPBE": 1.41}, {"member": "ZrSi₂(021)", "rev-vdW-DF2": 1.68, "r²SCAN+rVV10": 1.84, "optB88-vdW": 1.65, "RPBE": 1.85}, {"member": "hexagonal MoSi₂(10-11)", "rev-vdW-DF2": 1.46, "r²SCAN+rVV10": 1.64, "optB88-vdW": 1.49, "RPBE": 1.57}, {"member": "tetragonal MoSi₂(110)", "rev-vdW-DF2": 1.05, "r²SCAN+rVV10": 1.22, "optB88-vdW": 1.06, "RPBE": 1.28}, {"member": "tetragonal MoSi₂(112)", "note": "SiCH3* moves distant atoms of the slab by up to 0.42 Å, so its energy may include a change of the face itself.", "rev-vdW-DF2": 1.03, "r²SCAN+rVV10": 1.13, "optB88-vdW": 1.04, "RPBE": 1.05}, {"member": "tetragonal WSi₂(112)", "rev-vdW-DF2": 1.08, "r²SCAN+rVV10": 1.18, "optB88-vdW": 1.18, "RPBE": 1.13}, {"member": "δ-Ni₂Si(100)", "note": "Si* moves an atom of the slab by 0.76 Å, so it doesn't simply lie on the face as that was cut. The top moves an atom of the slab by 0.78 Å, so it doesn't simply lie on the face as that was cut.", "rev-vdW-DF2": 0.92, "r²SCAN+rVV10": 1.13, "optB88-vdW": 0.92, "RPBE": 0.94}, {"member": "η₂-CuAl(001)", "rev-vdW-DF2": 0.83, "r²SCAN+rVV10": 0.84, "optB88-vdW": 0.87, "RPBE": 1.02}, {"member": "θ-CuAl₂(001)", "rev-vdW-DF2": 0.79, "r²SCAN+rVV10": 0.84, "optB88-vdW": 0.9, "RPBE": 0.98}, {"member": "θ-CuAl₂(101)", "rev-vdW-DF2": 0.92, "r²SCAN+rVV10": 1.01, "optB88-vdW": 0.91, "RPBE": 1.09}]}]}